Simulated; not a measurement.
{"series": "Ru adatoms on Co(0001), with a quarter monolayer of an adsorbate", "what_changes": "the adsorbate", "about": "These values are gathered from the members' own records, and the series may have further members that aren't given here. A pair of members is compared in the methods that have both. The methods disagree on it if two put it in opposite orders, each by more than any stated margin, and it's otherwise too close to tell if one is within that margin. Signs are counted likewise. A percentage is null where the mean size is within the margin. Agreement between methods doesn't show that they're right.", "quantities": [{"quantity": "barrier for hopping, in the easiest direction, in eV", "methods_and_checks": [{"for": ["none"], "about": "Plane-wave PAW in the DFT code. Sites and paths were searched on a learned potential that was corrected to each member's first method, and were converged in every semilocal one, while any hybrid's values are single points. A barrier for hopping is the highest saddle on the lowest route that was found from the adatom's lowest site to a copy of it, less that site's energy. On flat faces, mostly of metals, r²SCAN+rVV10's barriers have a median error of 26% against 87 measurements, which misses our mark of 20%."}, {"for": ["N", "O", "S", "I"], "about": "Plane-wave PAW in the DFT code. Sites and paths were searched on a learned potential that was corrected to each member's first method, and were converged in every semilocal one, while any hybrid's values are single points. A barrier for hopping is the highest saddle on the lowest route that was found from the adatom's lowest site to a copy of it, less that site's energy. On flat faces, mostly of metals, r²SCAN+rVV10's barriers have a median error of 26% against 87 measurements, which misses our mark of 20%. No strained, capped, alloyed or partly covered metal was among them."}], "members": [{"member": "none", "RPBE": 0.117, "r²SCAN+rVV10": 0.066}, {"member": "N", "RPBE": 0.638, "r²SCAN+rVV10": 1.003}, {"member": "O", "note": "Its own record lists a doubt.", "RPBE": 0.236, "r²SCAN+rVV10": 0.402}, {"member": "S", "RPBE": 0.728, "r²SCAN+rVV10": 0.703}, {"member": "I", "note": "Its own record lists a doubt.", "RPBE": 0.384}], "agreement": {"margin": 0.02, "r²SCAN+rVV10 against RPBE": {"on_each_member's_sign": {"agree": 4, "disagree": 0}, "on_each_pair's_order": {"agree": 5, "disagree": 1}, "mean_difference": 0.114, "mean_absolute_difference_as_percent_of_the_mean_size": 35.3, "mean_absolute_difference_in_changes_between_members_as_percent_of_their_mean_size": 64.4}}}, {"quantity": "adsorption energy, in eV", "methods_and_checks": ["Plane-wave PAW in the DFT code. Sites and paths were searched on a learned potential that was corrected to each member's first method, and were converged in every semilocal one, while any hybrid's values are single points. An adsorption energy is from the clean slab and the free atom, and is negative where the atom binds. Against 26 measured adsorption energies of metal atoms, nearly all on metals, r²SCAN+rVV10's median error is 26% (0.53 eV; always guessing the measured median gives 15%), and it binds too strongly in 21. That misses our mark of 10%."], "members": [{"member": "none", "RPBE": -4.182, "r²SCAN+rVV10": -4.922}, {"member": "C", "note": "Its own record lists a doubt, and the adatom is only metastable on the surface. A rearranged structure has an adsorption energy of -6.49 eV in RPBE.", "RPBE": -5.691, "r²SCAN+rVV10": -6.705}, {"member": "N", "RPBE": -4.628, "r²SCAN+rVV10": -5.679}, {"member": "O", "note": "Its own record lists a doubt.", "RPBE": -3.776, "r²SCAN+rVV10": -4.661}, {"member": "S", "RPBE": -4.716, "r²SCAN+rVV10": -5.658}, {"member": "Cl", "note": "Its own record lists a doubt, and the adatom is only metastable on the surface.", "RPBE": -4.309, "r²SCAN+rVV10": -4.794}, {"member": "I", "note": "Its own record lists a doubt.", "RPBE": -4.233, "r²SCAN+rVV10": -5.065}], "agreement": {"margin": 0.02, "r²SCAN+rVV10 against RPBE": {"on_each_member's_sign": {"agree": 7, "disagree": 0}, "on_each_pair's_order": {"agree": 18, "disagree": 3}, "mean_difference": -0.85, "mean_absolute_difference_as_percent_of_the_mean_size": 18.9, "mean_absolute_difference_in_changes_between_members_as_percent_of_their_mean_size": 32.7}}}]}